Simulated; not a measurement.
{"material": "amorphous SiO₂/largely crystalline HfO₂ with an oxide layer of 75% Na and 25% In", "family": "dipole layers between amorphous silica and largely crystalline hafnia", "design": {"dopant": "In", "codopant": "Na", "share": 75}, "added_cations_1e14_per_cm2": {"In": 1.81, "Na": 5.44}, "method": "Learned potentials made this structure. NEP89 quenched the two films, and PET-MAD relaxed them, and then, with every mass set to 25 u, melted the middle of the stack at 5000 K, held it at 3200 K for 4.5 ps, cooled it to 1400 K in 9 ps and then to 100 K, and relaxed it. r²SCAN at 500 eV (PAW, Γ point, dipole correction) then relaxed it for up to 12 steps, towards 0.12 eV/Å. Atoms tagged 0 stayed where the potentials put them, and those tagged 2 moved as one body. The undoped stacks' and crystalline oxides' values were calculated beforehand in the DFT code, with the same PAW files. A threshold shift is the vacuum step of a blank, which is the same stack with a layer of HfO₂, less this stack's.", "check_against_measurements": "This method missed its check: for six elements, differences between mean shifts were 0.32 V off, where 0.25 was allowed and predicting no change gives 0.44. That supports a large change's direction, and not its size. The other quantities are unchecked. No measured shift was compared for In. No measured shift was compared for Na.", "limits": "There is no silicon channel, gate metal or fixed charge, and the layer was put at the interface by hand. The potentials have no explicit long-range electrostatics. PET-MAD's energies favour large dipoles more than r²SCAN's do, so it probably exaggerates differences between layers. The slab's free faces can set its gap. The melt's height is fixed by an assumed volume for each oxide, which the added thickness mostly repeats.", "note": "This is one small glass. Its step scatters from glass to glass by 0.6 to 1.2 V, depending on the layer, so only the mean of many is a prediction. A state's shares are as the DFT code divides it among the atoms, and another division would give other shares.", "zero_of_the_shifts": "The blank only adds HfO₂ to HfO₂, which should shift nothing, yet its vacuum step lies 0.26 ± 0.05 V from that of the stack with no layer, for an unknown cause. So the zero of these shifts is unsure by about that much, and those from the blank were mostly more negative than the measured ones.", "threshold_shift_of_all_cells_V": {"mean": -1.382, "standard_error": 0.087, "cells": 126, "mean_from_the_stack_with_no_layer": -1.115}, "r2SCAN": {"vacuum_step_hafnia_less_silica_eV": -0.415, "slab_gap_eV": 0.258, "highest_filled_state_shares": {"O": 0.92, "Si": 0.0, "Hf": 0.07, "Na": 0.0, "In": 0.0}, "lowest_empty_state_shares": {"O": 0.46, "Si": 0.02, "Hf": 0.01, "Na": 0.01, "In": 0.5}, "threshold_shift_V": -1.584, "largest_force_left_eV_per_angstrom": 2.072, "dopants": {"In": {"effective_coordination_number": 3.75, "oxygen_bond_angstrom": 2.127, "share_of_its_oxygens_on_Si": 0.62, "share_of_its_oxygens_on_Hf": 0.5}, "Na": {"effective_coordination_number": 4.16, "oxygen_bond_angstrom": 2.373, "share_of_its_oxygens_on_Si": 0.55, "share_of_its_oxygens_on_Hf": 0.55}}, "Si_O_Si_bridges": 43, "oxygens_on_one_Si": 10, "O_O_bonds": 0}, "HSE06_on_that_structure": {"vacuum_step_hafnia_less_silica_eV": -0.358, "slab_gap_eV": 1.044}, "structure_from_the_learned_potentials": {"cell_angstrom": [10.5, 10.5, 28.0], "elements": "O O O O Si O O Si O O O Si O O Si O O Si O O O O O O O O O O Si O Si O Si O O Si O Si O O O O Si O Si O O Si O O Si Si Si O O Si O O O O O Si Si O Si Si O Si Si Si O O O O O O O O O O O Hf Hf O Hf Hf O O O O O O O O O O O O O Hf O Hf O Hf O O O Hf O O O O Hf O O O O O Hf O Hf O Hf Hf Hf Hf Hf Hf Hf Hf O O O Hf Hf O O Hf O O O Hf O Hf O O O O Na Na Na Na In Na Na In O O", "tags": "10111101010011110011001101001001100010001001010101010111000000010100100111211111222121211122212122222212121112221111221211211111212212222222111211111111111111", "positions_angstrom": [[1.103, 1.868, 9.789], [8.316, 8.392, 5.272], [4.877, 3.727, 11.419], [1.184, 6.145, 12.975], [4.108, 2.025, 14.371], [0.502, 3.346, 11.987], [6.318, 6.711, 5.094], [5.215, 2.159, 11.488], [1.421, 1.264, 5.348], [6.095, 9.667, 10.204], [6.534, 1.057, 5.772], [5.37, 5.598, 5.785], [3.633, 9.608, 10.003], [4.405, 5.278, 9.465], [7.4, 9.103, 10.947], [2.86, 3.08, 14.487], [9.181, 1.003, 5.414], [1.27, 0.757, 8.644], [7.861, 10.137, 12.1], [9.343, 1.468, 10.998], [0.269, 9.429, 5.548], [5.67, 9.144, 5.58], [7.237, 7.68, 11.673], [3.018, 7.454, 8.761], [2.613, 5.385, 7.388], [6.799, 5.458, 10.774], [7.86, 4.992, 7.95], [8.038, 2.604, 7.13], [5.221, 5.264, 10.903], [3.978, 0.631, 5.548], [2.709, 4.539, 6.004], [9.068, 6.129, 9.911], [2.378, 8.619, 9.718], [3.137, 3.019, 6.302], [5.168, 0.045, 7.846], [8.206, 8.943, 8.172], [1.278, 9.692, 9.164], [0.126, 0.5, 5.931], [1.202, 4.577, 5.412], [2.591, 0.856, 7.718], [4.417, 1.617, 12.791], [9.595, 8.329, 7.594], [6.825, 8.054, 5.855], [4.406, 6.153, 11.956], [2.78, 1.459, 6.217], [4.788, 1.426, 10.107], [8.992, 4.563, 5.61], [8.251, 6.322, 11.347], [10.44, 6.802, 5.62], [6.815, 2.01, 11.692], [10.389, 5.257, 6.093], [0.704, 7.545, 12.278], [3.793, 6.082, 8.229], [0.846, 8.664, 13.502], [9.619, 3.619, 9.625], [8.208, 1.247, 12.124], [3.939, 5.173, 5.116], [8.042, 10.459, 7.607], [7.034, 8.044, 7.484], [0.086, 0.824, 7.543], [4.993, 6.322, 7.186], [9.786, 8.22, 5.978], [7.77, 4.099, 6.6], [8.449, 8.971, 9.739], [9.235, 4.966, 8.819], [4.897, 10.445, 9.458], [6.305, 4.276, 5.942], [5.329, 0.082, 6.223], [10.415, 2.661, 10.667], [7.97, 1.132, 6.495], [10.423, 5.112, 7.727], [1.764, 7.958, 11.071], [4.5, 3.376, 19.362], [4.391, 1.732, 17.261], [5.8, 7.048, 22.852], [0.203, 3.818, 15.383], [9.452, 5.548, 17.314], [6.984, 3.24, 17.797], [4.649, 0.015, 19.248], [4.91, 8.807, 17.079], [8.562, 1.796, 21.09], [1.842, 8.793, 22.478], [4.429, 0.044, 21.379], [9.648, 7.441, 11.89], [9.676, 3.546, 21.379], [9.046, 3.444, 17.05], [5.841, 5.291, 20.896], [1.879, 6.178, 15.741], [2.643, 8.581, 16.164], [7.737, 8.2, 18.226], [8.242, 7.042, 22.905], [2.99, 0.044, 22.903], [3.313, 5.294, 21.091], [2.067, 10.282, 18.195], [0.549, 7.046, 22.85], [9.169, 1.466, 16.751], [5.8, 3.544, 22.854], [0.592, 8.792, 20.894], [2.99, 3.544, 22.906], [1.842, 5.294, 22.478], [8.241, 0.043, 22.903], [7.094, 8.793, 22.48], [8.09, 9.11, 15.809], [1.842, 1.792, 22.479], [1.955, 7.003, 18.42], [0.59, 5.294, 20.892], [9.843, 10.196, 19.165], [0.827, 8.799, 18.804], [10.046, 7.15, 19.349], [3.313, 1.795, 21.09], [8.564, 8.793, 21.09], [8.562, 5.295, 21.088], [0.913, 7.862, 15.342], [4.65, 7.26, 19.081], [4.097, 5.147, 16.591], [7.862, 3.971, 15.516], [8.241, 3.545, 22.906], [5.84, 1.786, 20.897], [3.623, 7.06, 17.312], [0.59, 1.785, 20.894], [6.026, 4.261, 16.347], [6.98, 0.242, 18.245], [7.093, 1.792, 22.481], [5.96, 8.886, 18.81], [8.296, 7.156, 16.56], [0.36, 5.385, 18.782], [3.628, 10.381, 16.968], [2.164, 4.276, 16.004], [4.427, 3.545, 21.383], [5.637, 1.922, 18.773], [2.99, 7.043, 22.904], [5.841, 8.792, 20.896], [5.442, 2.868, 14.892], [9.679, 0.045, 21.377], [7.093, 5.294, 22.481], [3.313, 8.794, 21.089], [0.55, 3.546, 22.848], [4.428, 7.046, 21.38], [5.8, 0.045, 22.852], [0.549, 0.044, 22.85], [9.612, 6.87, 14.965], [8.716, 10.145, 17.474], [9.737, 3.691, 19.109], [9.679, 7.044, 21.377], [10.384, 8.641, 16.963], [8.47, 5.267, 12.581], [6.611, 6.185, 16.296], [3.702, 0.623, 15.064], [2.582, 4.461, 12.254], [8.652, 8.613, 13.637], [2.051, 2.077, 19.074], [0.364, 1.951, 13.919], [10.063, 5.054, 13.802], [7.162, 3.678, 13.337], [7.29, 1.236, 15.237], [4.374, 8.021, 12.94], [1.628, 4.044, 17.847], [8.624, 1.72, 13.562]]}, "structure_after_r2SCAN": {"cell_angstrom": [10.5, 10.5, 28.0], "elements": "O O O O Si O O Si O O O Si O O Si O O Si O O O O O O O O O O Si O Si O Si O O Si O Si O O O O Si O Si O O Si O O Si Si Si O O Si O O O O O Si Si O Si Si O Si Si Si O O O O O O O O O O O Hf Hf O Hf Hf O O O O O O O O O O O O O Hf O Hf O Hf O O O Hf O O O O Hf O O O O O Hf O Hf O Hf Hf Hf Hf Hf Hf Hf Hf O O O Hf Hf O O Hf O O O Hf O Hf O O O O Na Na Na Na In Na Na In O O", "tags": "10111101010011110011001101001001100010001001010101010111000000010100100111211111222121211122212122222212121112221111221211211111212212222222111211111111111111", "positions_angstrom": [[1.114, 1.883, 9.791], [8.316, 8.392, 5.272], [4.862, 3.743, 11.417], [1.258, 5.818, 12.405], [4.49, 1.638, 14.2], [0.43, 3.191, 12.006], [6.318, 6.711, 5.094], [5.328, 2.188, 11.325], [1.421, 1.264, 5.348], [6.13, 9.71, 10.153], [6.534, 1.057, 5.772], [5.37, 5.598, 5.785], [3.669, 9.682, 10.01], [4.26, 5.51, 9.674], [7.409, 9.128, 10.904], [3.052, 2.373, 14.511], [9.181, 1.003, 5.414], [1.27, 0.757, 8.644], [7.779, 10.108, 12.141], [9.361, 1.323, 10.961], [0.269, 9.429, 5.548], [5.67, 9.144, 5.58], [7.3, 7.667, 11.581], [3.083, 7.542, 8.638], [2.613, 5.385, 7.388], [6.705, 5.466, 10.797], [7.86, 4.992, 7.95], [8.038, 2.604, 7.13], [5.137, 5.347, 11.052], [3.978, 0.631, 5.548], [2.709, 4.539, 6.004], [9.052, 6.145, 9.903], [2.482, 8.674, 9.637], [3.137, 3.019, 6.302], [5.168, 0.045, 7.846], [8.206, 8.943, 8.172], [1.307, 9.691, 9.172], [0.126, 0.5, 5.931], [1.202, 4.577, 5.412], [2.591, 0.856, 7.718], [4.59, 1.475, 12.55], [9.595, 8.329, 7.594], [6.825, 8.054, 5.855], [4.436, 6.081, 12.395], [2.78, 1.459, 6.217], [4.83, 1.533, 9.934], [8.992, 4.563, 5.61], [8.165, 6.254, 11.274], [10.44, 6.802, 5.62], [6.93, 2.104, 11.488], [10.389, 5.257, 6.093], [0.799, 7.325, 12.033], [3.793, 6.082, 8.229], [1.438, 8.228, 13.388], [9.586, 3.623, 9.665], [8.188, 1.208, 12.07], [3.939, 5.173, 5.116], [8.042, 10.459, 7.607], [7.034, 8.044, 7.484], [0.086, 0.824, 7.543], [4.993, 6.322, 7.186], [9.786, 8.22, 5.978], [7.77, 4.099, 6.6], [8.497, 9.01, 9.741], [9.235, 4.966, 8.819], [4.924, 10.489, 9.427], [6.305, 4.276, 5.942], [5.329, 0.082, 6.223], [10.361, 2.569, 10.632], [7.97, 1.132, 6.495], [10.423, 5.112, 7.727], [1.966, 7.939, 11.006], [5.086, 3.126, 19.003], [4.734, 1.306, 16.985], [6.166, 6.672, 22.563], [0.41, 3.47, 15.165], [9.753, 5.254, 17.085], [7.362, 2.77, 17.492], [5.012, -0.419, 18.904], [5.375, 8.411, 16.782], [8.929, 1.42, 20.801], [2.209, 8.417, 22.189], [4.795, -0.331, 21.09], [9.768, 7.559, 11.795], [10.043, 3.171, 21.09], [9.298, 3.112, 16.769], [6.207, 4.915, 20.607], [2.136, 5.662, 15.15], [3.298, 8.091, 15.362], [8.157, 7.784, 17.982], [8.608, 6.667, 22.615], [3.356, -0.332, 22.614], [3.68, 4.919, 20.802], [2.462, 9.708, 17.661], [0.916, 6.67, 22.561], [9.534, 1.112, 16.353], [6.166, 3.168, 22.565], [0.959, 8.417, 20.604], [3.357, 3.168, 22.617], [2.208, 4.918, 22.189], [8.608, -0.332, 22.614], [7.461, 8.417, 22.191], [8.362, 8.716, 15.614], [2.209, 1.416, 22.19], [2.287, 6.694, 17.762], [0.957, 4.919, 20.603], [10.253, 9.886, 18.86], [1.183, 8.411, 18.593], [10.475, 6.778, 19.06], [3.68, 1.42, 20.801], [8.931, 8.418, 20.8], [8.928, 4.919, 20.799], [1.118, 7.34, 15.336], [4.997, 6.878, 18.773], [4.308, 4.715, 16.302], [8.066, 4.012, 15.383], [8.608, 3.17, 22.617], [6.207, 1.41, 20.607], [4.186, 6.637, 16.964], [0.956, 1.409, 20.605], [6.252, 3.893, 16.258], [7.362, -0.128, 17.949], [7.46, 1.416, 22.191], [6.366, 8.477, 18.574], [8.415, 6.692, 16.351], [0.692, 5.001, 18.502], [4.12, 9.979, 16.63], [2.402, 3.809, 15.76], [4.794, 3.17, 21.094], [6.012, 1.471, 18.489], [3.357, 6.668, 22.615], [6.208, 8.416, 20.607], [5.708, 2.628, 14.683], [10.045, -0.331, 21.088], [7.46, 4.918, 22.192], [3.68, 8.418, 20.8], [0.916, 3.17, 22.559], [4.795, 6.67, 21.09], [6.167, -0.331, 22.563], [0.916, -0.331, 22.561], [9.879, 6.55, 14.715], [9.1, 9.799, 17.194], [10.078, 3.301, 18.736], [10.045, 6.669, 21.088], [10.765, 8.386, 16.736], [8.535, 5.299, 12.526], [6.575, 5.944, 16.337], [4.539, 0.067, 14.676], [2.589, 4.021, 12.025], [8.368, 8.172, 13.508], [1.917, 1.485, 18.613], [0.133, 1.492, 14.147], [10.241, 4.687, 13.528], [7.255, 3.645, 13.27], [7.222, 0.424, 15.028], [3.709, 7.721, 13.419], [1.973, 3.641, 17.612], [8.555, 1.665, 13.527]]}, "run_times": ["melt and quench of 2 cells with the learned potential PET-MAD, 64 runs (158 atoms): 2,750 to 7,012 s each on 4 vCPUs (AMD EPYC, Intel Xeon).", "r²SCAN relaxation, 126 runs (158 atoms): 117 to 786 s each on 16 vCPUs (AMD EPYC, Intel Xeon).", "HSE06 single point, 4 runs (158 atoms): 365 to 646 s each on 16 vCPUs (AMD EPYC)."]}